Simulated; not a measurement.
{"formula": "Ba4AuSe3", "space_group": "Pm-3m", "property": "band gap", "method": {"name": "HSE06, without phonons or spin–orbit coupling", "program": "dft", "known_error": "In our tests HSE06 and r²SCAN disagreed on which magnets are half-metals, as on Co₂MnSi and Co₂FeSi, and we have no test of one spin's gap against measurement."}, "notes": ["HSE06 exaggerates a metal's splitting of the spins, and can make a half-metal of one that really has no such gap, or no moments.", "The calculation keeps the crystal's symmetry, so it could miss a gap that needs orbitals or charges to order, or atoms to pair.", "The remaining notes are on the crystal's structure and ground state.", "r²SCAN+rVV10 can give a metal moments that are too large, or that the real one lacks, and can choose the wrong order."], "values": {"band_gap_eV": 0.0, "gap_of_one_spin_eV": 3.04, "sizes_of_the_largest_moments_within_atomic_spheres_μB": {"Au": 0.12}}, "structure": {"cell": {"a": 6.616}, "sites": [["Ba", "1a", 0, 0, 0], ["Ba", "3c", 0, 0.5, 0.5], ["Au", "1b", 0.5, 0.5, 0.5], ["Se", "3d", 0.5, 0, 0]], "relaxed_in": "r²SCAN+rVV10", "starting_structure": "a calculated one from the Alexandria database"}, "ground_state": {"method": "r²SCAN+rVV10", "program": "dft", "energy_above_hull_meV_per_atom": 90, "band_gap_eV": 0.0, "band_gap_with_spin_orbit_eV": 0.0, "magnetic_order": "ferromagnetic", "kind_of_order_is_decided_in_this_method": false}, "notes_on_the_results": {"notes": ["It is a half-metal in HSE06: the minority spin has a gap of 3.04 eV, with the Fermi level about 2.8 eV above the gap's lower edge.", "In r²SCAN+rVV10 it is a half-metal too."]}, "run_times": {"this_property": ["HSE06 single point with band energies (8 atoms, 54 k-points, bands at 3 k-points, spin-polarised): 37 s on 16 vCPUs (Intel Xeon)."]}}